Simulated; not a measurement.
{"formula": "AuPaBr6", "space_group": "P-1", "property": "Bader charges", "method": {"name": "r²SCAN+rVV10, with Bader's analysis of the density", "program": "our DFT code", "known_error": "In our tests on over 100 crystals, our DFT code's and VASP's mean charges of an element differed by 0.01 e in the median, and by about 0.3 e at most, in perchlorates, where our DFT code's match a calculation with all the electrons."}, "notes": ["Sites are numbered by element in the order of the structure's list, and are given only where an element's atoms differ by 0.05 e or more.", "A Bader charge is not an oxidation state: in a salt it's usually smaller, and in an alloy it also counts how the atoms share the space.", "Our own script averages the atoms' charges, and gives any maximum of the density on a bond between two like atoms of a non-metal or metalloid to those atoms.", "The values leave out spin–orbit coupling.", "The remaining notes are on the crystal's structure and ground state.", "Few compounds of Pa have been made, so a missing competing phase is likelier than usual.", "Where empty 5f levels set the gap, that in r²SCAN+rVV10 can be far narrower than a hybrid functional's, and we haven't tested it against measurement.", "With spin–orbit coupling a gap in r²SCAN+rVV10 is usually too narrow, so it needn't be nearer the real one than the gap without."], "values": {"mean_charges_e": {"Au": 0.22, "Pa": 2.41, "Br": -0.44}, "charges_of_unlike_sites_e": {"Br1": -0.35, "Br2": -0.48, "Br3": -0.48}, "mean_basin_volumes_Å3": {"Au": 27.0, "Pa": 18.8, "Br": 36.2}}, "structure": {"cell": {"a": 7.103, "b": 6.623, "c": 7.311, "alpha": 111.1, "beta": 94.46, "gamma": 120.01}, "sites": [["Au", "1a", 0, 0, 0], ["Pa", "1d", 0.5, 0, 0], ["Br", "2i", 0.1075, 0.839, 0.7016], ["Br", "2i", 0.2623, 0.799, 0.2278], ["Br", "2i", 0.4196, 0.534, 0.7556]], "relaxed_in": "r²SCAN+rVV10", "starting_structure": "a calculated one from the Alexandria database"}, "ground_state": {"method": "r²SCAN+rVV10", "program": "our DFT code", "energy_above_hull_meV_per_atom": 16, "magnetic_order": "none"}, "run_times": {"this_property": ["Our DFT code, r²SCAN+rVV10 single point with Bader charges (8 atoms, 180 k-points): 22 s on 16 vCPUs (Intel Xeon)."]}}